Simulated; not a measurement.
{"formula": "SbO2", "space_group": "Pna2_1", "property": "relaxed structure and ground state", "method": {"name": "r²SCAN+D3", "program": "dft", "in_general": "The crystal is relaxed with density functional theory in a plane-wave PAW code, using r²SCAN+D3, with spin. That is r²SCAN, a meta-GGA functional, with the D3(BJ) correction for dispersion forces. DFT starts from a learned potential's guess (PET-MAD or PET-OMat) where that lies near the starting structure, and from the starting structure too where the guess goes far. A few collinear magnetic orders are tried wherever a moment survives, and the relaxation keeps the starting symmetry unless such an order lowers it. All this is at 0 K, for perfectly ordered crystals, without zero-point energy, spin–orbit coupling or a Hubbard U. D3 adds an attraction between pairs of atoms, whose strength goes by their elements and their numbers of neighbours. It is used with Becke–Johnson damping and without its three-body term. D4 has one, but its pair terms differ too, since they depend on charges and have other fitted numbers. In the binding between layers, chains or molecules, that difference outweighed the triples in about half of 38 crystals that we compared. For some elements the pairs' strength can change abruptly with the number of neighbours, which put steps of up to 75 meV per atom in the energies of their measured crystals as we scaled the cells. Such steps turned up with Cr, Mn, Fe, Co, Ni, Ge, Mo, Tc, Ru, Pd, In, Sn, W, Re, Tl and Pb, though seldom with some of them.", "caveats": ["This is the usual orthorhombic Sb₂O₄. An early report has it as cubic."]}, "values": {"volume_Å3_per_atom": 12.87, "density_g_per_cm3": 6.61, "formation_energy_eV_per_atom": -1.541, "band_gap_eV": 2.68, "least_direct_gap_eV": 2.71, "magnetic_order": "none"}, "structure": {"cell": {"a": 5.434, "b": 4.815, "c": 11.802}, "sites": [["Sb", "4a", 0.0247, 0.0349, 0], ["Sb", "4a", 0.1289, 0.5012, 0.2483], ["O", "4a", 0.0758, 0.8046, 0.8052], ["O", "4a", 0.148, 0.666, 0.4064], ["O", "4a", 0.1584, 0.3018, 0.692], ["O", "4a", 0.182, 0.3405, 0.0939]], "relaxed_in": "r²SCAN+D3", "starting_structure": "a measured one from the Crystallography Open Database", "before_relaxation": {"space_group": "Pna2_1", "cell": {"a": 5.434, "b": 4.809, "c": 11.779}, "sites": [["Sb", "4a", 0.0225, 0.0358, 0], ["Sb", "4a", 0.1273, 0.5008, 0.2483], ["O", "4a", 0.0822, 0.7979, 0.8052], ["O", "4a", 0.1482, 0.668, 0.4076], ["O", "4a", 0.1512, 0.2946, 0.6912], ["O", "4a", 0.1825, 0.3428, 0.0952]]}}, "measured": ["Measured at an unlisted temperature: a = 5.434 Å, b = 4.809 Å and c = 11.779 Å (Amador et al., Inorganic Chemistry, 1988; COD 9012516). The relaxed volume is 0.3% larger. In the measured cell, the relaxed fractional coordinates put every atom within 0.06 Å of its measured place."], "notes_on_the_results": {"notes": ["Relaxed SbO₂: space group Pna2_1, 24 atoms in the primitive cell, 12.87 Å³ per atom, 6.61 g/cm³", "Neighbours: Sb1 has 5 O (4 at 2.03 to 2.25 and 1 at 2.57 Å) [1 more O at 2.96 Å]. Sb2 has 6 O at 1.94 to 2.03 Å [SbO₆ octahedron, angles 80 to 99°]. O1 has 3 Sb (1 at 1.96, 1 at 1.98 and 1 at 2.57 Å, the nearest two 135° apart). O2 has 3 Sb (1 at 2.03, 1 at 2.04 and 1 at 2.19 Å). O3 has 2 Sb at 1.94 and 1.97 Å (136° apart). O4 has 3 Sb (1 at 2.00, 1 at 2.03 and 1 at 2.25 Å). The shortest Sb–Sb distance is 3.42 Å.", "Formation energy: −1.541 eV per atom, from rhombohedral Sb (space group R-3m) and O₂ molecules.", "Magnetism: no moments survive from a start with parallel spins.", "Band gap (r²SCAN+D3): 2.68 eV, indirect, from Γ to a point near k = (0, 0, 0.33). At their nearest, the two edges' k-points lie 0.18 Å⁻¹ apart. The least direct gap is 2.71 eV, at a point near k = (0, 0, 0.22). Here k is in the reciprocal axes of the conventional cell."]}, "run_times": {"this_calculation": ["r²SCAN+D3 single point (24 atoms, 32 k-points, spin-polarised): 37 s on 4 vCPUs (AMD EPYC).", "r²SCAN+D3 single point (24 atoms, 144 k-points): 14 s on 16 vCPUs (AMD EPYC).", "r²SCAN+D3 relaxation (24 atoms, 32 k-points, 7 steps): 9 s on 16 vCPUs (AMD EPYC).", "r²SCAN+D3 single point with band energies (24 atoms, 32 k-points, bands at 71 k-points): 20 s on 16 vCPUs (AMD EPYC).", "r²SCAN+D3 single point with band energies, 2 runs (24 atoms, 32 k-points): 12 s (bands at 8 k-points) and 13 s (bands at 13 k-points) on 4 vCPUs (AMD EPYC).", "s-dftd3, D3 dispersion energies at several volumes (24 atoms): 1 s on 4 vCPUs (AMD EPYC).", "Together these used 16 vCPU-minutes."]}}